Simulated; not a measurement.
{"formula": "In2CrF8", "space_group": "C2/m", "property": "magnetic ordering temperature, exchange couplings and magnons", "method": {"name": "r²SCAN+U (U = 1 eV on Cr) fit to collinear orders' energies, with a classical Monte Carlo", "program": "The DFT code and UppASD 6.0.2", "known_error": "On oxides and fluorides with a U it was mostly too low, and came within a quarter of the measured ordering temperature for 7 of 9 in our first test but only 1 of 11 in a second, where it gave 0.1 to 2 times the measured one, and it was far too high for a ferromagnetic iodide."}, "notes": ["These values belong to the calculated collinear order, which may well not be the real one, and another order would have others.", "The couplings are from the energies of collinear orders, with the relaxed crystal held. 10 runs were made, in cells of up to 22 atoms. The k-meshes have 72 points.", "They are fitted to E = −Σ J e·e over pairs of unit vectors, so a positive J favours parallel spins. There are 5 couplings, out to 8.4 Å, which take in those of longer bonds. The fit has no separate term for one bond within that reach, at 8.19 Å, so its coupling is either missing or taken in by others. They have as many terms as there are energies, so nothing tests the fit.", "The Curie–Weiss temperature is much rougher than an ordering temperature, and can have the wrong sign where couplings compete.", "A coupling's neighbours are the number of such pairs that an atom of its first site has, on average.", "With the same couplings, quantum spins S would have mean-field and Curie–Weiss temperatures (S + 1)/S times as large as these classical ones.", "With a U the couplings and magnons may still be too strong. Classical spins order too low, which can hide that in the temperature.", "The remaining notes are on the crystal's structure and ground state.", "In our tests on five chlorides and bromides, the gap in r²SCAN with a U was up to 1.5 eV too narrow. We have tested no fluoride, whose gap may be several eV too narrow.", "r²SCAN+U can choose the wrong magnetic order, or give one to a crystal that really has none."], "caution": "The crystal's structure or ground state is in some doubt; see the notes after the results.", "values": {"curie_temperature_K": 5.9, "mean_field_temperature_K": 7.7, "curie_weiss_temperature_K": 7.7, "model_keeps_the_order": true, "magnon_bandwidth_meV": 1.9, "spin_wave_stiffness_meV_Å2": 5.5, "exchange_stiffness_pJ_per_m": 0.06, "mean_spins_with_what_they_induce_μB": {"Cr": 4.0}, "chief_couplings": [{"pair": "Cr–Cr", "distance_Å": 5.14, "neighbours": 2, "J_meV": 0.08}, {"pair": "Cr–Cr", "distance_Å": 5.52, "neighbours": 4, "J_meV": 0.29}, {"pair": "Cr–Cr", "distance_Å": 6.64, "neighbours": 2, "J_meV": -0.05}, {"pair": "Cr–Cr", "distance_Å": 6.84, "neighbours": 4, "J_meV": 0.19}, {"pair": "Cr–Cr", "distance_Å": 8.4, "neighbours": 4, "J_meV": 0.01}]}, "structure": {"cell": {"a": 8.824, "b": 6.643, "c": 5.141, "beta": 102.92}, "sites": [["In", "4i", 0.3194, 0, 0.5637], ["Cr", "2a", 0, 0, 0], ["F", "4i", 0.1652, 0, 0.8078], ["F", "4i", 0.4383, 0, 0.2517], ["F", "8j", 0.1459, 0.1924, 0.3046]], "relaxed_in": "r²SCAN+U (U = 1 eV on Cr)", "starting_structure": "a calculated one from the Alexandria database"}, "ground_state": {"method": "r²SCAN+U", "program": "dft", "energy_above_hull_meV_per_atom": 61, "magnetic_order": "ferromagnetic", "kind_of_order_is_decided_in_this_method": false}, "notes_on_the_results": {"notes": ["All of one atom's couplings add up to: Cr +1.99 meV.", "In the model this order is stable against every small turn, so no spiral, canting or other order lies lower.", "The magnons are from linear spin-wave theory without anisotropy. Their stiffness is the geometric mean of three principal values that run from 3.8 to 9.8 meV Å².", "The remaining notes are on the crystal's structure and ground state.", "The magnetic order is undecided, since the lowest states are too close to rank with confidence.", "The gap depends on the order: in r²SCAN+U and on the same k-points, another state, with opposed spins and no net moment, has a gap that is 0.17 eV wider."]}, "run_times": {"this_property": ["r²SCAN+U single point, 10 runs (22 atoms, 72 k-points, spin-polarised): 10 to 18 s each on 16 vCPUs (AMD EPYC), summing to 2.4 min.", "UppASD, classical Heisenberg Monte Carlo temperature scan with the model's ground state and spin waves (1 spin and 8 couplings per cell, supercells of some thousands of spins): 26 s on 16 vCPUs (Intel Xeon).", "Together these used 46 vCPU-minutes."]}}